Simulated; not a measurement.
{"formula": "Tb5Ge3B", "space_group": "P6_3/mcm", "property": "orbital make-up of the electronic states", "method": {"name": "r²SCAN, with Löwdin's projections of the states", "program": "our DFT code", "known_error": "In our tests on 61 crystals, our DFT code and VASP agreed within 0.05 eV on a centre and 1 point on a share nine times in ten, but another choice of orbitals often changes a share by 10 to 60% of itself, and typically moves a centre by 0.1 eV, or by 0.3 for an early metal's d and 0.7 for a metal's p."}, "notes": ["Our DFT code projects the states on free atoms' orbitals, made orthogonal by Löwdin's method, and our own script averages over energy, so counts and shares are approximate.", "A shell's centre is the mean energy of the middle 80% of its filled states, over all its element's atoms, and its marks are the means around their 10% and 90% points. Its count includes its share of the bonds, so a formally empty shell has one too.", "Energies are from the Fermi level, and states are counted down to −17 eV. A shell may have gaps between its marks, so its centre is a mean and needn't be a level. Weight in a distant band can pull a mark far out, and the centre too.", "Densities of states are of both spins, and are converged to about 5%, except beside narrow peaks and in dips. Those at the Fermi level are averaged over about 0.1 eV, so beside a steep edge they take in its tail.", "The rest of the states lies in shells that aren't named, such as most elements' outer s, or in no orbital, as between the atoms. Most metals' empty p shells aren't projected on, so their neighbours' counts and shares take in part of that weight.", "The d shell of Tb is wide enough to take in part of the neighbours' states, so its weight in the filled states and at the Fermi level can be too high.", "The remaining notes are on the crystal's structure and ground state.", "Tb is calculated as trivalent, with its 4f electrons held in the core, so their moment and levels are left out. Its PAW file is pslibrary's, regenerated with an added f projector that was set by agreement with VASP."], "structure": {"cell": {"a": 8.612, "c": 6.45}, "sites": [["Tb", "4d", "1/3", "2/3", 0], ["Tb", "6g", 0.2369, 0, 0.25], ["Ge", "6g", 0.5995, 0, 0.25], ["B", "2b", 0, 0, 0]], "relaxed_in": "r²SCAN", "starting_structure": "a calculated one from the Materials Project"}, "values": {"filled_shells": {"Tb 5d": {"electrons_per_atom": 2.0, "centre_eV": -2.01, "lower_mark_eV": -6.7, "upper_mark_eV": -0.3}, "Ge 4s": {"electrons_per_atom": 1.4, "centre_eV": -8.08, "lower_mark_eV": -8.7, "upper_mark_eV": -6.3}, "Ge 4p": {"electrons_per_atom": 3.1, "centre_eV": -1.85, "lower_mark_eV": -3.3, "upper_mark_eV": -0.7}, "B 2p": {"electrons_per_atom": 2.3, "centre_eV": -1.23, "lower_mark_eV": -2.9, "upper_mark_eV": -0.2}}, "states_at_the_fermi_level_per_eV_per_atom": 0.78, "mean_states_per_eV_per_atom_in_ranges_from_the_fermi_level": {"−1.5 to 0 eV": 0.76, "−0.3 to 0 eV": 0.72, "0 to 0.3 eV": 0.67, "0 to 1.5 eV": 0.56}, "shares_at_the_fermi_level_percent": {"Tb 5d": 61, "Ge 4p": 19, "B 2p": 16, "the rest": 3}, "states_at_the_fermi_level_per_eV_per_atom_of_its_element": {"Tb 5d": 0.86, "Ge 4s": 0.011, "Ge 4p": 0.44, "B 2p": 1.15}}, "ground_state": {"method": "r²SCAN", "program": "our DFT code", "energy_above_hull_meV_per_atom": 157, "magnetic_order_without_4f_moments": "none"}, "notes_on_the_results": {"notes": ["Within 1.5 eV of the Fermi level the density of states, per eV and atom and averaged over about 0.1 eV, is highest (1.26) at −1.05 eV. It stays above half of that from −2.18 to −0.83 eV, which reaches beyond those 1.5 eV. Within 1.5 eV of the Fermi level it is lowest (0.34) at +0.35 eV."]}, "run_times": {"this_property": ["Our DFT code, r²SCAN single point with density of states (18 atoms, 150 k-points, 810-point k-mesh for the density of states): 29 s on 16 vCPUs (AMD EPYC)."]}}